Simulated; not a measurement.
{"formula": "ZnAl2TeSe3", "space_group": "P1", "property": "electronic permittivity and Born charges", "method": {"name": "HSE06 perturbation theory, with the ions held, on the structure from r²SCAN+rVV10", "program": "dft", "known_error": "In our tests of HSE06 on 19 crystals without moments, the electronic permittivity was typically 2% from the measured one, and at worst 35% too low."}, "notes": ["The indices and the reflectance, at normal incidence, hold well below the gap and above the vibrations, and the polarisability is by Clausius and Mossotti's relation. A single permittivity is a mean over directions, and the single index and the reflectance follow from the mean electronic permittivity. The principal indices are listed lowest first, and the birefringence is their spread.", "Tensors have x along a and y in the plane of a and b, and a Born tensor is that of the atom at its site's listed position, with a row for each direction of the field. An element's sites are numbered in the structure's order.", "The structure's stability wasn't tested in HSE06.", "The values leave out spin–orbit coupling.", "The remaining notes are on the crystal's structure and ground state.", "The gap in r²SCAN+rVV10 is typically 20 to 30% too narrow, by our tests."], "values": {"electronic_permittivity": 6.01, "refractive_index": 2.45, "principal_refractive_indices": [2.441, 2.451, 2.462], "birefringence": 0.021, "reflectance_below_the_gap": 0.177, "electronic_polarisability_Å3_per_formula_unit": 26.6, "electronic_permittivity_tensor": [[6.0, -0.02, -0.04], [-0.02, 5.99, 0], [-0.04, 0, 6.04]], "born_charges_e": [{"site": "Zn", "mean": 2.07, "tensor": [[2.14, -0.27, 0], [0.26, 2.23, -0.01], [0.06, -0.04, 1.84]]}, {"site": "Al1", "mean": 2.48, "tensor": [[2.26, -0.07, 0.02], [0.05, 2.26, 0.01], [0.02, 0.03, 2.94]]}, {"site": "Al2", "mean": 2.5, "tensor": [[2.63, 0.43, -0.03], [-0.47, 2.52, 0.01], [-0.05, 0.09, 2.34]]}, {"site": "Te", "mean": -1.4, "tensor": [[-1.31, 0.39, -0.34], [0.44, -1.48, -0.44], [-0.35, -0.39, -1.41]]}, {"site": "Se1", "mean": -1.91, "tensor": [[-1.84, 0.39, 0.4], [0.45, -1.97, 0.57], [0.32, 0.42, -1.92]]}, {"site": "Se2", "mean": -1.87, "tensor": [[-1.92, -0.45, 0.42], [-0.34, -1.8, -0.35], [0.47, -0.45, -1.88]]}, {"site": "Se3", "mean": -1.88, "tensor": [[-1.96, -0.41, -0.48], [-0.38, -1.77, 0.21], [-0.46, 0.34, -1.91]]}]}, "structure": {"cell": {"a": 5.656, "b": 5.677, "c": 6.763, "alpha": 113.44, "beta": 113.76, "gamma": 91.06}, "sites": [["Zn", "1a", 0, 0, 0], ["Al", "1a", 0.2241, 0.7376, 0.4853], ["Al", "1a", 0.4845, 0.5175, 0.0025], ["Te", "1a", 0.618, 0.1393, 0.7199], ["Se", "1a", 0.1069, 0.6142, 0.7402], ["Se", "1a", 0.377, 0.3851, 0.2583], ["Se", "1a", 0.8605, 0.882, 0.2575]], "relaxed_in": "r²SCAN+rVV10", "starting_structure": "a calculated one from the Open Quantum Materials Database"}, "ground_state": {"method": "r²SCAN+rVV10", "program": "dft", "energy_above_hull_meV_per_atom": 14, "magnetic_order": "none"}, "run_times": {"this_property": ["HSE06 single point (7 atoms, 36 k-points): 16 s on 16 vCPUs (AMD EPYC).", "HSE06 DFPT permittivity and Born charges with their ground state (7 atoms, 36 k-points, further k-points of its own for the field's response): 2.6 min on 16 vCPUs (AMD EPYC).", "Together these used 46 vCPU-minutes."]}}